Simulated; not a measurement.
{"formula": "Cu3(PO4)2·H2O", "space_group": "C2/c", "property": "band gap", "method": {"name": "HSE06, without phonons or spin–orbit coupling", "program": "dft", "known_error": "In our tests on nine magnetic oxides of copper, HSE06's gap was always wider than the measured one, by 1.4 eV on average."}, "notes": ["Whether the gap is direct is judged in the zone of the magnetic cell, which is twice as large as the crystal's primitive cell and folds its bands.", "Excitations within a partly filled d shell can absorb light far below this gap.", "The remaining notes are on the crystal's structure and ground state.", "r²SCAN can choose the wrong magnetic order, or give one to a crystal that really has none."], "values": {"band_gap_eV": 3.72, "gap_type": "direct", "least_direct_gap_eV": 3.72, "sizes_of_the_largest_moments_within_atomic_spheres_μB": {"Cu": 0.8}}, "structure": {"cell": {"a": 17.834, "b": 6.181, "c": 12.169, "beta": 104.38}, "sites": [["Cu", "8f", 0.0895, 0.1887, 0.3612], ["Cu", "8f", 0.1137, 0.4082, 0.6826], ["Cu", "8f", 0.2619, 0.4071, 0.0992], ["H", "8f", 0.0299, -0.0044, 0.136], ["H", "8f", 0.0466, 0.2357, 0.0951], ["P", "8f", 0.068, 0.3197, 0.9031], ["P", "8f", 0.2471, 0.1054, 0.6437], ["O", "8f", 0.0185, 0.261, 0.6256], ["O", "8f", 0.0213, 0.1534, 0.1468], ["O", "8f", 0.0829, 0.4929, 0.324], ["O", "8f", 0.0968, 0.3833, 0.0267], ["O", "8f", 0.1109, 0.1188, 0.8723], ["O", "8f", 0.1632, 0.1671, 0.6231], ["O", "8f", 0.2039, 0.2062, 0.3892], ["O", "8f", 0.2151, 0.4471, 0.2293], ["O", "8f", 0.2446, 0.4036, 0.9273]], "relaxed_in": "r²SCAN", "starting_structure": "a measured one from the Crystallography Open Database"}, "ground_state": {"method": "r²SCAN", "program": "dft", "energy_above_hull_meV_per_atom": 1, "band_gap_eV": 1.18, "magnetic_order": "antiferromagnetic"}, "run_times": {"this_property": ["HSE06 single point with band energies (128 atoms, 4 k-points, bands at 1 k-point, spin-polarised): 85 s on 32 vCPUs (AMD EPYC)."]}}